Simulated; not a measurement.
{"material": "Hf0.5Zr0.5O2 with Y on 12.5% of the cation sites and compensating vacancies on 3.12% of the O sites, as a (001) film at 0% biaxial strain", "series": ["Hf0.5Zr0.5O2 with 2n Y on cation sites and n anion vacancies, in a cell of 32 formula units, as a (001) film at 0% strain: the number n changes", "Hf0.5Zr0.5O2 with 4 X on cation sites and 2 anion vacancies, in a cell of 32 formula units, as a (001) film at 0% strain: the element X changes", "Fluorite oxides with 4 Y on cation sites and 2 anion vacancies, in a cell of 32 formula units, as a (001) film at 0% strain: the host changes", "Hf0.5Zr0.5O2 with 4 Y on cation sites and 2 anion vacancies, in a cell of 32 formula units, as a (001) film: the strain changes"], "method": "Plane-wave PAW DFT in our DFT code, with static nuclei, in a neutral periodic cell of 32 formula units, Hf14Zr14Y4O62. Structures were searched with the learned potential PET-MAD, which also proposed the steps, and relaxed on r²SCAN+rVV10's forces at the k-point (¼, ¼, ¼). Values in r²SCAN, PBEsol and LDA are each relaxed again in that functional, on its own lattice, and HSE06's are single points on the r²SCAN+rVV10 structures. Energies, gaps and charges are taken on four k-points that include Γ, after a search for lower electronic states, which also tries spin in the main method, and in the others if the gap is narrow. A gap is between the last filled and the first empty level there, a defect's included. The smooth cutoff is centred at 570 eV, or 510 eV in HSE06. The film is a bulk cell with no surfaces, whose plane is held at this strain from the same composition's stress-free polar phase (positive is tensile). It can stretch and shear out of that plane. The polar phase's long axis is a, its polar and spacer layers alternate along b, and its polar axis is c. Space groups are those of the pure oxides. The starting state was tested for a plateau by relaxing its atoms further, towards 0.001 eV/Å, and then its cell if they moved, and any fall of over 0.5 meV per formula unit was kept. The reversed states and any minimum on a route weren't tested so. The cations are in one fixed quasi-random arrangement. Coordinations are Hoppe's effective ones, with their weighted bond lengths. The dopants' and vacancies' sites aren't searched again in the reversed state, so it can differ in energy. Uniform reversal is a climbing elastic band on which the rows of anions along c are held in step, as is the ions' net shift along a and b. The atoms are otherwise free. A barrier is its top over the starting state. That top wasn't tested for a second unstable direction, so a lower way may lie beside it. The polarisation is half the charge that a reversal moves along c, by Berry phases. Those phases, and the images' and the reversed state's energies, are at (¼, ¼, ¼). The steepest slope is the field along c at which the band's own path would run downhill throughout. Nothing is relaxed in a field, so it only estimates the intrinsic coercive field. Real films switch by nuclei and moving walls, at lower fields. The free path holds no atoms, and its barrier depends on the cell's size. It was searched with PET-MAD, on which its way between the saddles rests. The other methods have only the saddle that is highest in the main one.", "known_errors": ["The checks against measurements give mean differences, for r²SCAN+rVV10 unless another method is named. Our marks were set beforehand. A value's is in brackets, and changes between compositions or stresses have to be within 50% of their size, with 80% going the right way.", "The polarisation by the tetragonal route, against spontaneous ones inferred from Y-doped HfO2 films: 12% off on 3 values (mark 20%). This met our marks.", "That polarisation, against √3 times the remanent one of (111) HfO2 films with Ce, Y or Zr: 2.1 times as large on 5 values (mark 20%); the changes are 46% off; 2 of 2 go the right way. This missed our marks. A remanent value counts only the part of a film that is polar and switches.", "The steepest slope of a uniform reversal's energy against its polarisation, on the route where it's least, against the coercive fields along c of (111) HfO2 films with Ce, Y or Zr: 7.7 times as large on 5 values (mark 50%). This missed our marks. Films switch by nuclei and moving walls.", "Barriers have no measured values. Other dopants weren't checked, nor the effects of vacancies or strain.", "VASP's r²SCAN+rVV10 differs by 4% on 22 barriers (of 74 meV per formula unit on average).", "In undoped crystals, on 24 barriers (of 106 meV per formula unit on average), the differences from the RPA are 5% for r²SCAN+rVV10, 7% for r²SCAN, 5% for PBEsol, 9% for LDA and 12% for HSE06.", "The free path is searched twice, the second time harder, and the lower sound one is kept. ", "Our DFT code warns that the Berry phases' mesh is coarse, but 2×2×4 k-points changed 15 polarisations by 0.3% at most.", "Another quasi-random arrangement of the dopants changed 48 uniform barriers by 11% on average, and 37 meV per formula unit at most."], "doubts": ["Some of these results are doubtful; see the notes after them."], "starting_state": {"r²SCAN+rVV10": {"a_b_c_A": [5.255, 5.079, 5.127], "angles_deg": [89.4, 90.0, 90.0], "volume_per_cation_site_A3": 34.21, "by_element": {"Y": {"coordination": 6.8, "bond_A": 2.287, "bader_charge_e": 2.25}, "Hf": {"bond_A": 2.121, "bader_charge_e": 2.72}, "Zr": {"coordination": 6.6, "bond_A": 2.143, "bader_charge_e": 2.68}, "O": {"coordination": 3.4, "bond_A": 2.144, "bader_charge_e": -1.36}}, "mean_anion_shifts_from_fluorite_A": {"tetragonal_along_a": 0.307, "polar_along_c": 0.236, "antipolar_along_c": 0.231}, "mean_stress_in_the_plane_GPa": 0.0}, "gap_eV": {"r²SCAN+rVV10": 4.19, "HSE06": 5.33}}, "uniform_reversal": {"by the tetragonal structure": {"motion": "The threefold oxygens go back through their fluorite sites, and the same layers end polar.", "no_band_to_a_reversed_state": "In r²SCAN+rVV10 the reversed state relaxed to a structure nearer to the tetragonal phase. It ended 0.21 Å rms from the pure tetragonal phase, with 0 atoms over 0.7 Å from its sites, and 15% of the way to the polar phase.", "r²SCAN+rVV10": {"tetragonal_minimum": "yes", "anions'_mean_travel_against_the_cations_A": 0.194, "effective_charge_of_an_anion_over_that_travel_e": -1.97, "images": {"charge_switched_uC_per_cm2": [0.0, 5.5, 12.1, 20.6, 25.5, 30.8, 34.7], "largest_force_left_eV_per_A": 0.04}}, "top": {"r²SCAN+rVV10": {"a_b_c_A": [5.255, 5.079, 5.116], "angles_deg": [90.2, 90.1, 90.0], "volume_per_cation_site_A3": 34.14, "by_element": {"Y": {"coordination": 6.9, "bond_A": 2.29, "bader_charge_e": 2.25}, "Hf": {"coordination": 6.3, "bond_A": 2.12, "bader_charge_e": 2.72}, "Zr": {"bond_A": 2.148, "bader_charge_e": 2.69}, "O": {"coordination": 3.3, "bond_A": 2.148, "bader_charge_e": -1.37}}, "mean_anion_shifts_from_fluorite_A": {"tetragonal_along_a": 0.252, "polar_along_c": 0.112, "antipolar_along_c": 0.085}, "mean_stress_in_the_plane_GPa": 1.0}, "gap_eV": {"r²SCAN+rVV10": 4.39, "HSE06": 5.52}}}, "with the layers changing roles": {"motion": "The spacer layers turn polar as the polar ones turn into spacers. Halfway is the Pbcn structure, or the tetragonal one where the antipolar shift vanishes.", "no_band_to_a_reversed_state": "In r²SCAN+rVV10 the reversed state relaxed to a structure nearer to the tetragonal phase. It ended 0.21 Å rms from the pure tetragonal phase, with 0 atoms over 0.7 Å from its sites, and 15% of the way to the polar phase."}, "across the cation planes": {"motion": "The threefold oxygens go on through a plane of cations, by the Pbcm structure. That moves charge the opposite way to the other two routes.", "polarisation_uC_per_cm2": {"r²SCAN+rVV10": 70.4, "r²SCAN": 70.7, "PBEsol": 70.4}, "steepest_slope_as_a_field_there_and_back_MV_per_cm": {"r²SCAN+rVV10": [20.6, 29.9], "r²SCAN": [21.4, 30.1], "PBEsol": [20.9, 28.6]}, "r²SCAN+rVV10": {"anions'_mean_travel_against_the_cations_A": 0.773, "effective_charge_of_an_anion_over_that_travel_e": -2.01, "images": {"charge_switched_uC_per_cm2": [0.0, 6.8, 13.5, 22.9, 36.4, 52.6, 71.3, 84.8, 97.8, 110.3, 119.2, 126.7, 133.5, 140.9], "largest_force_left_eV_per_A": 0.03}}, "top": {"r²SCAN+rVV10": {"a_b_c_A": [5.255, 5.079, 5.065], "angles_deg": [89.1, 90.6, 90.0], "volume_per_cation_site_A3": 33.79, "by_element": {"Y": {"coordination": 6.4, "bond_A": 2.28, "bader_charge_e": 2.24}, "Hf": {"coordination": 6.0, "bond_A": 2.103, "bader_charge_e": 2.7}, "Zr": {"coordination": 6.3, "bond_A": 2.142, "bader_charge_e": 2.67}, "O": {"coordination": 3.1, "bond_A": 2.126, "bader_charge_e": -1.36}}, "mean_anion_shifts_from_fluorite_A": {"tetragonal_along_a": 0.336, "polar_along_c": 0.624, "antipolar_along_c": 0.624}, "mean_stress_in_the_plane_GPa": 0.8}, "gap_eV": {"r²SCAN+rVV10": 3.67, "HSE06": 4.75}}}}, "r²SCAN+rVV10_structure_at_the_top_across_the_cation_planes": {"cell_A": [[10.51, 0.0, 0.0], [0.0, 10.158, 0.0], [-0.098, 0.163, 10.128]], "fractional_positions": {"Y": "0.0086 0.0056 0.9784; 0.2457 0.5072 0.2165; 0.5106 0.5144 0.4705; 0.4902 0.7451 0.7352", "Hf": "0.0184 0.0091 0.4855; 0.9820 0.2391 0.7254; 0.0172 0.5102 0.4967; 0.9890 0.7284 0.2256; 0.2513 0.2357 0.4674; 0.2466 0.7289 0.4736; 0.4852 0.2451 0.2222; 0.4907 0.2316 0.7300; 0.5124 0.5149 0.9815; 0.4908 0.7436 0.2108; 0.7338 0.0155 0.7041; 0.7636 0.2267 0.9683; 0.7764 0.2538 0.4681; 0.7652 0.7305 0.9679", "Zr": "0.9852 0.2378 0.2252; 0.0129 0.5086 0.9765; 0.9781 0.7438 0.7333; 0.2344 0.0088 0.2133; 0.2342 0.0109 0.7284; 0.2628 0.2404 0.9637; 0.2365 0.5086 0.7304; 0.2643 0.7481 0.9692; 0.5154 0.0125 0.9907; 0.5258 0.0303 0.4711; 0.7393 0.0053 0.2340; 0.7376 0.5133 0.2419; 0.7299 0.5077 0.7111; 0.7689 0.7432 0.4707", "O": "0.1316 0.1622 0.1031; 0.1254 0.1389 0.3510; 0.1232 0.1501 0.6014; 0.1240 0.1484 0.8454; 0.0572 0.4157 0.1998; 0.2067 0.4227 0.5195; 0.0543 0.4221 0.7174; 0.1880 0.4222 0.9688; 0.1225 0.6578 0.0955; 0.1218 0.6345 0.3544; 0.1205 0.6534 0.6049; 0.1245 0.6436 0.8478; 0.0603 0.9127 0.2206; 0.2184 0.9217 0.4939; 0.0557 0.9269 0.7111; 0.2047 0.9321 0.9872; 0.3763 0.1086 0.1013; 0.3767 0.1026 0.3485; 0.3782 0.1412 0.5928; 0.3823 0.0980 0.8527; 0.3496 0.3479 0.3318; 0.3232 0.3291 0.7747; 0.4196 0.3461 0.0499; 0.3812 0.6137 0.0950; 0.3813 0.6433 0.3496; 0.3647 0.6270 0.5985; 0.3773 0.5907 0.8527; 0.3159 0.8365 0.2114; 0.2985 0.8329 0.7650; 0.4581 0.8257 0.9816; 0.6257 0.1474 0.1038; 0.6272 0.1624 0.3521; 0.6288 0.1677 0.5917; 0.6235 0.1278 0.8477; 0.5658 0.4233 0.2565; 0.7080 0.4337 0.4831; 0.5483 0.4153 0.6955; 0.6674 0.3942 0.9680; 0.6284 0.6366 0.1000; 0.6302 0.6624 0.3458; 0.6311 0.6566 0.5954; 0.6314 0.6314 0.8536; 0.5547 0.9266 0.2588; 0.7008 0.9329 0.4723; 0.5418 0.9438 0.6632; 0.6941 0.9122 0.0133; 0.8685 0.1116 0.1070; 0.8819 0.0948 0.3551; 0.8775 0.1028 0.5966; 0.8632 0.1001 0.8412; 0.8106 0.3291 0.2580; 0.9611 0.3238 0.4769; 0.8054 0.3243 0.7094; 0.9331 0.3255 0.9616; 0.8712 0.6032 0.0998; 0.8848 0.5976 0.3550; 0.8766 0.6068 0.6006; 0.8707 0.5880 0.8445; 0.8160 0.8250 0.2458; 0.9512 0.8274 0.4867; 0.7911 0.8306 0.7317; 0.9423 0.8078 0.9437"}}, "notes_on_the_results": {"doubts": ["In LDA, the reversed state of the route across the cation planes relaxed to a structure nearer to the tetragonal phase. It ended 0.29 Å rms from the pure tetragonal phase, with 2 atoms over 0.7 Å from its sites, and 39% of the way to the polar phase."]}, "run_times": ["tighter r²SCAN+rVV10 relaxations of the phases in our DFT code, 6 runs (94 atoms): 69 to 109 s each on 8 vCPUs (AMD EPYC, AMD EPYC 9755).", "one route's r²SCAN+rVV10 relaxations and elastic bands in our DFT code, with starts and steps from PET-MAD, 3 runs (94 atoms): 355 to 1,103 s each on 8 vCPUs (AMD EPYC 9755).", "a search for paths with PET-MAD, and its r²SCAN+rVV10 saddles in our DFT code, 2 runs (94 atoms): 931 to 1,260 s each on 16 vCPUs (AMD EPYC 9755).", "r²SCAN+rVV10 single points in our DFT code, with a search for lower electronic states and Bader charges (94 atoms): 1,569 s on 8 vCPUs (AMD EPYC 9755).", "the phases, bands and saddle relaxed again in r²SCAN, in our DFT code, with steps from PET-MAD (94 atoms): 860 s on 8 vCPUs (AMD EPYC 9755).", "tighter r²SCAN relaxations of the phases in our DFT code (94 atoms): 550 s on 8 vCPUs (AMD EPYC 9755).", "r²SCAN single points in our DFT code, with a search for lower electronic states (94 atoms): 598 s on 8 vCPUs (AMD EPYC 9755).", "the phases, bands and saddle relaxed again in PBEsol, in our DFT code, with steps from PET-MAD (94 atoms): 686 s on 8 vCPUs (AMD EPYC 9755).", "tighter PBEsol relaxations of the phases in our DFT code (94 atoms): 200 s on 8 vCPUs (AMD EPYC 9755).", "PBEsol single points in our DFT code, with a search for lower electronic states (94 atoms): 148 s on 8 vCPUs (AMD EPYC 9755).", "the phases, bands and saddle relaxed again in LDA, in our DFT code, with steps from PET-MAD (94 atoms): 482 s on 8 vCPUs (AMD EPYC 9755).", "tighter LDA relaxations of the phases in our DFT code (94 atoms): 236 s on 8 vCPUs (AMD EPYC 9755).", "LDA single points in our DFT code, with a search for lower electronic states (94 atoms): 158 s on 8 vCPUs (AMD EPYC 9755).", "HSE06 single points in our DFT code, with a search for lower electronic states (94 atoms): 64 s on one H100.", "r²SCAN+rVV10 single points in our DFT code, with a search for lower electronic states and Berry phases (94 atoms): 1,380 s on 8 vCPUs (AMD EPYC 9755).", "r²SCAN single points in our DFT code, with a search for lower electronic states and Berry phases (94 atoms): 816 s on 8 vCPUs (AMD EPYC 9755).", "PBEsol single points in our DFT code, with a search for lower electronic states and Berry phases (94 atoms): 204 s on 8 vCPUs (AMD EPYC 9755)."]}